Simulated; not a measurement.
{"formula": "Sc8ZnGa2", "space_group": "C2/m", "property": "magnetic moments under pressure", "method": {"name": "r²SCAN, from cells of slightly less and more volume with the shape and atoms relaxed, at 0 K", "program": "dft", "known_error": "In our tests of r²SCAN on three strongly magnetic metals, the net moment's fall with pressure was within 12% of the measured one in two of them, but three times too small in YFe₂, and in 29 crystals whose d ln m/d ln V was 1 or more, another meta-GGA found no magnetic order in half, and typically differed by a factor of two in the rest."}, "caution": "The crystal's structure or ground state is in some doubt; see the notes after the results.", "structure": {"cell": {"a": 16.966, "b": 4.647, "c": 6.259, "beta": 105.46}, "sites": [["Sc", "4i", 0.0923, 0, 0.4639], ["Sc", "4i", 0.1591, 0, 0.9705], ["Sc", "4i", 0.2944, 0, 0.6926], ["Sc", "4i", 0.4766, 0, 0.2257], ["Zn", "2a", 0, 0, 0], ["Ga", "4i", 0.316, 0, 0.267]], "relaxed_in": "r²SCAN", "starting_structure": "a calculated one from the Alexandria database"}, "values": {"log_moment_slope_with_log_volume": 2.29, "hydrostatic_bulk_modulus_GPa": 64.8}, "ground_state": {"method": "r²SCAN", "program": "dft", "energy_above_hull_meV_per_atom": 68, "magnetic_order": "antiferromagnetic"}, "notes_on_the_results": {"notes": ["With 2% less and more volume (steps of 0.02 in ln V), and the shape and atoms relaxed, in the same magnetic order, the pressure changes by +1.34 and −1.25 GPa, which is a bulk modulus of 64.8 GPa. Each 1% of volume changes a by 0.43%, b by 0.21% and c by 0.33%, and the angles too.", "The integral of the spin density's size, which is 0.29 μB per atom, changes by −4.69% when squeezed and by +4.48% when stretched, so d ln m/d ln V is 2.29.", "The remaining notes are on the crystal's structure and ground state.", "DFT often gives a metal weak moments that the real one lacks, so this one's may not be real."]}, "run_times": {"this_property": ["r²SCAN relaxation in a fixed cell, 9 runs (22 atoms, 192 k-points, spin-polarised): from 78 s (2 steps) to 4.6 min (4 steps) on 16 vCPUs (Intel Xeon), summing to 24 min."]}}